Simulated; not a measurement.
{"material": "amorphous In₇₆Si₂₄ oxide", "family": "amorphous oxide semiconductors", "design": {"base": "In", "second": "Si", "second_percent": 24, "third": null, "third_percent": 0, "fourth": null, "fourth_percent": 0}, "nominal_atomic_percent": {"In": 29.01, "O": 61.83, "Si": 9.16}, "method": "One cell of this glass, which learned potentials quenched from the melt and DFT then relaxed. One cell's values scatter about the glass's. Springs kept the hot anions from pairing. So fast a quench leaves more disorder than a real glass has, and the composition may really crystallise or unmix. VASP then calculated the cells in r²SCAN+rVV10 at one k-point, without spin. A cell counts as relaxed if no force is over 0.15 eV/Å. A learned potential proposes how the ions follow a strain or a field, and directions in which it slides are pinned. That can leave one cell's modulus a fifth too high. The moduli are Voigt's averages, an upper bound. Neighbours are counted within 1.32 times the cation's usual distance to its three nearest anions, and their means are over the cations. The mean bond length averages each kind of bond's median. The formation energy is from the elements' crystals and molecules, whose runs had their own cutoff and k-meshes, with no correction. The electrons' responses are plain r²SCAN's. ε∞ is from our DFT code, by perturbation theory on a 3×3×3 mesh, with the cells as VASP had relaxed them. The ions' part of κ is VASP's, with Born charges from a finite field at one k-point. The spectrum is VASP's, of independent electrons on a 3×3×3 mesh, with the empty bands raised by HSE06's shift. Tauc's line is fitted where α is 30,000 to 200,000 per cm, and no gap is given where it ends well below the cells' lowest transitions. The index is at 633 nm, from our DFT code's ε∞, with that spectrum's dispersion.", "check_against_measurements": {"summary": "Against measurements on dense films and bulk glasses of oxides and oxynitrides, this method's mean error, and its root-mean-square error in a change, were: density 1% low and 5% (45 cases); Young's modulus 18% low and 21% (29 cases); index 1% high and 3% (34 cases); dielectric constant κ 3% low and 37% (76 cases); Tauc gap 13% low and 23% (31 cases, and 1 with no value). Over amorphous materials of all sorts, they were 1% high and 2% for 50 bond lengths, and 1% high and 13% for 53 coordination numbers. No formation energy or thermal conductivity was compared. Those cases had ε∞ from VASP's finite field at one k-point, so the index and κ with our DFT code's ε∞ haven't been compared with measurements.", "properties": {"density": {"bar": "met", "least_change_taken_as_resolved": "12%"}, "Young's modulus": {"bar": "missed, with an error in a change of 21% (23% among films), against a bar of 11% and 64% for predicting no change", "least_change_taken_as_resolved": "26%"}, "refractive index": {"bar": "missed, with an error in a change of 4.1% among films, against a bar of 3.5% and 19% for predicting no change", "least_change_taken_as_resolved": "7%"}, "dielectric constant κ": {"bar": "missed, with an error in a change of 37% (45% among films), against a bar of 15% and 90% for predicting no change", "least_change_taken_as_resolved": "57%"}, "mean bond length": {"bar": "missed, with an error in a change of 2.7% among films, against a bar of 2% and 22% for predicting no change", "least_change_taken_as_resolved": "4%"}, "mean coordination number": {"bar": "missed, with an error in a change of 13% (15% among films), against a bar of 10% and 69% for predicting no change", "least_change_taken_as_resolved": "17%"}}}, "atoms_in_the_cell": {"In": 28, "O": 60, "Si": 9}, "density_g_per_cm3": 5.874, "youngs_modulus_gpa": 116.948, "mean_coordination": 5.324, "mean_bond_length_angstrom": 2.064, "formation_energy_ev_per_atom": -2.114, "static_dielectric_constant": 12.583, "refractive_index": 1.983, "bulk_modulus_gpa": 110.789, "shear_modulus_gpa": 44.162, "electronic_dielectric_constant": 3.787, "hse06_gap_between_levels_at_gamma_ev": 2.805, "failures": [], "structure_from_the_learned_potential": {"cubic_cell_side_angstrom": 10.793, "positions_angstrom": {"In": [[9.378, 4.456, 0.712], [7.861, 8.388, 6.872], [7.346, 7.113, 1.755], [9.994, 1.391, 0.886], [5.9, 10.655, 7.677], [9.264, 9.317, 2.741], [5.529, 4.556, 1.203], [1.756, 3.938, 1.489], [2.352, 8.675, 9.198], [2.497, 4.008, 4.636], [6.037, 9.959, 4.354], [5.574, 7.513, 9.2], [4.716, 3.653, 7.144], [7.462, 4.332, 5.849], [6.851, 1.35, 1.829], [2.813, 0.987, 6.936], [0.163, 3.558, 6.966], [4.571, 8.609, 1.875], [7.507, 9.771, 10.512], [0.218, 9.163, 6.013], [5.386, 6.588, 4.526], [8.637, 1.031, 5.144], [3.91, 8.715, 6.129], [3.783, 1.296, 2.209], [1.481, 1.424, 9.732], [7.47, 2.746, 9.334], [0.684, 6.687, 2.766], [0.976, 0.948, 3.963]], "O": [[2.856, 9.052, 0.74], [4.357, 8.94, 8.222], [8.533, 4.529, 9.576], [0.468, 3.017, 0.165], [6.73, 3.147, 7.393], [3.394, 4.664, 0.439], [10.174, 0.996, 9.465], [4.639, 1.403, 8.436], [7.572, 5.134, 1.458], [0.513, 2.997, 4.92], [1.611, 10.694, 5.634], [7.343, 10.393, 6.116], [10.741, 6.199, 0.655], [8.623, 3.129, 4.59], [9.65, 9.834, 7.548], [0.512, 8.778, 2.156], [5.445, 5.621, 10.044], [5.207, 10.628, 2.368], [5.417, 4.7, 5.441], [5.324, 6.437, 2.381], [3.316, 6.881, 9.624], [7.591, 6.061, 4.659], [2.328, 2.534, 2.999], [7.408, 6.449, 7.921], [6.006, 8.104, 5.911], [7.186, 0.829, 3.768], [8.521, 10.697, 1.276], [3.47, 2.657, 5.812], [10.134, 1.912, 3.018], [9.426, 7.613, 5.765], [9.437, 7.156, 3.117], [8.859, 8.057, 0.348], [5.333, 2.757, 2.216], [6.967, 9.041, 8.668], [1.112, 7.454, 4.745], [1.507, 5.163, 6.257], [10.019, 10.32, 4.424], [0.922, 0.21, 0.704], [2.243, 5.336, 3.028], [0.526, 8.524, 10.127], [10.524, 4.304, 2.462], [5.608, 3.041, 10.228], [7.816, 0.72, 8.708], [6.065, 8.309, 0.388], [2.315, 10.582, 2.793], [10.056, 5.167, 4.635], [3.513, 4.455, 8.528], [7.294, 8.714, 3.07], [4.535, 10.699, 6.009], [3.409, 1.584, 0.067], [1.549, 2.46, 7.922], [1.656, 7.926, 7.132], [2.144, 10.63, 8.567], [5.921, 0.533, 10.646], [4.414, 8.52, 3.947], [9.273, 4.774, 7.151], [9.824, 6.702, 9.012], [9.604, 1.656, 6.932], [3.488, 6.697, 5.77], [8.25, 2.532, 0.589]], "Si": [[8.733, 5.663, 8.422], [9.387, 0.544, 8.135], [10.07, 3.551, 3.88], [3.812, 5.357, 9.802], [1.876, 6.719, 6.001], [9.142, 6.498, 4.593], [4.835, 1.619, 10.065], [10.236, 7.423, 10.44], [1.626, 9.791, 1.518]]}}, "structure_relaxed_by_dft": {"cubic_cell_side_angstrom": 10.777, "positions_angstrom": {"In": [[9.374, 4.444, 0.704], [7.84, 8.373, 6.847], [7.333, 7.1, 1.75], [9.969, 1.387, 0.894], [5.887, 10.637, 7.675], [9.232, 9.318, 2.761], [5.53, 4.548, 1.201], [1.752, 3.942, 1.48], [2.363, 8.667, 9.207], [2.517, 4.012, 4.621], [6.008, 9.966, 4.343], [5.596, 7.491, 9.17], [4.703, 3.625, 7.131], [7.439, 4.312, 5.824], [6.837, 1.348, 1.821], [2.808, 0.985, 6.938], [0.165, 3.558, 6.95], [4.57, 8.592, 1.872], [7.5, 9.755, 10.493], [0.224, 9.143, 6.006], [5.375, 6.576, 4.515], [8.623, 1.028, 5.146], [3.896, 8.699, 6.133], [3.77, 1.296, 2.208], [1.475, 1.431, 9.729], [7.461, 2.741, 9.313], [0.682, 6.689, 2.749], [0.983, 0.949, 3.969]], "O": [[2.847, 9.038, 0.749], [4.361, 8.922, 8.223], [8.531, 4.521, 9.555], [0.449, 3.032, 0.154], [6.722, 3.126, 7.374], [3.4, 4.633, 0.437], [10.158, 0.973, 9.466], [4.632, 1.429, 8.412], [7.571, 5.119, 1.458], [0.515, 2.989, 4.909], [1.62, 10.663, 5.636], [7.323, 10.376, 6.099], [10.73, 6.198, 0.643], [8.6, 3.115, 4.571], [9.635, 9.814, 7.527], [0.497, 8.777, 2.163], [5.438, 5.619, 10.027], [5.2, 10.613, 2.35], [5.392, 4.673, 5.418], [5.312, 6.422, 2.373], [3.286, 6.871, 9.644], [7.569, 6.059, 4.664], [2.321, 2.541, 2.987], [7.386, 6.438, 7.917], [5.979, 8.066, 5.931], [7.215, 0.801, 3.737], [8.509, 10.669, 1.273], [3.463, 2.634, 5.788], [10.126, 1.913, 3.006], [9.414, 7.605, 5.752], [9.413, 7.146, 3.106], [8.831, 8.034, 0.329], [5.321, 2.751, 2.22], [6.979, 9.026, 8.651], [1.106, 7.441, 4.734], [1.5, 5.148, 6.247], [10.013, 10.313, 4.429], [0.933, 0.239, 0.735], [2.244, 5.342, 3.014], [0.519, 8.537, 10.111], [10.512, 4.31, 2.46], [5.606, 3.047, 10.218], [7.8, 0.715, 8.689], [6.053, 8.3, 0.38], [2.324, 10.561, 2.811], [10.033, 5.15, 4.631], [3.511, 4.466, 8.499], [7.267, 8.692, 3.085], [4.528, 10.687, 6.007], [3.401, 1.591, 0.069], [1.541, 2.452, 7.916], [1.677, 7.918, 7.119], [2.168, 10.621, 8.584], [5.909, 0.53, 10.607], [4.4, 8.516, 3.949], [9.248, 4.768, 7.127], [9.814, 6.699, 8.98], [9.598, 1.661, 6.931], [3.489, 6.668, 5.748], [8.227, 2.526, 0.582]], "Si": [[8.721, 5.655, 8.4], [9.373, 0.538, 8.126], [10.055, 3.54, 3.869], [3.801, 5.352, 9.791], [1.879, 6.701, 5.989], [9.125, 6.484, 4.583], [4.824, 1.629, 10.046], [10.219, 7.422, 10.413], [1.623, 9.783, 1.533]]}}, "run_times": ["r²SCAN response to a field in our DFT code, 4 runs (97 to 102 atoms): 25 to 30 s each on one H100."]}